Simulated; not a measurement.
{"formula": "AgAsF6", "space_group": "R-3", "property": "spin–orbit splittings at the band edges", "method": {"name": "r²SCAN with spin–orbit coupling", "program": "dft", "known_error": "In our tests on 11 semiconductors with no atom heavier than tellurium, r²SCAN's split-off energies were typically 5% under the measured ones (in Carrier and Wei, arXiv:cond-mat/0403409), while its gaps are usually too narrow, and its spin splittings have had only one test against measurement (Sakano et al., arXiv:1205.3005)."}, "notes": ["The bands, and so the gap, were made self-consistent with spin–orbit coupling, with no atom moved.", "The crystal has an inversion, which with time reversal keeps every level twofold, so no band's spins are split.", "The remaining notes are on the crystal's structure and ground state.", "r²SCAN puts Cu's and Ag's filled d levels too high, so such a compound's gap is typically 1 to 2 eV too narrow, and can close."], "values": {"r²SCAN_gap_without_the_coupling_eV": 2.9, "r²SCAN_gap_with_the_coupling_eV": 2.8, "valence_top_at": "Γ", "conduction_bottom_at": "Γ", "valence_spin_splitting_meV": 0, "valence_spin_splitting_coefficient_α_eV_Å": 0, "conduction_spin_splitting_meV": 0, "conduction_spin_splitting_coefficient_α_eV_Å": 0}, "structure": {"cell": {"a": 5.17, "c": 14.512}, "sites": [["Ag", "3a", 0, 0, 0], ["As", "3b", 0, 0, 0.5], ["F", "18f", 0.0377, 0.292, 0.4306]], "relaxed_in": "r²SCAN", "starting_structure": "a calculated one from the Alexandria database"}, "ground_state": {"method": "r²SCAN", "program": "dft", "energy_above_hull_meV_per_atom": 0, "magnetic_order": "none"}, "notes_on_the_results": {"notes": ["Without the coupling, neither edge is a threefold level that lies clear of the other bands, so no split-off energy is given."]}, "run_times": {"this_property": ["r²SCAN+SOC single point with band energies (8 atoms, 98 k-points, with a search for the band edges over many further k-points): 7 s on 16 vCPUs (AMD EPYC)."]}}